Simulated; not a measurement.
{"formula": "CaH2", "space_group": "Pnma", "property": "relaxed structure and ground state", "method": {"name": "PBE", "program": "VASP 6.6.1", "in_general": "The crystal is relaxed with density functional theory in VASP, a plane-wave PAW code, using PBE, a GGA functional, with spin. DFT starts from a learned potential's guess (PET-MAD or PET-OMat) where that lies near the starting structure, and from the starting structure too where the guess goes far. A few collinear magnetic orders are tried wherever a moment survives, and the relaxation keeps the starting symmetry unless such an order lowers it. All this is at 0 K, for perfectly ordered crystals, without zero-point energy, spin–orbit coupling, a Hubbard U or long-range dispersion forces. VASP gives the energies, forces and stresses, and our own optimiser moves the atoms and the cell, with the stress corrected for the finite cutoff."}, "values": {"volume_Å3_per_atom": 11.85, "density_g_per_cm3": 1.97, "formation_energy_eV_per_atom": -0.566, "band_gap_eV": 3.01, "least_direct_gap_eV": 3.71, "magnetic_order": "none"}, "structure": {"cell": {"a": 5.894, "b": 3.568, "c": 6.76}, "sites": [["Ca", "4c", 0.2392, 0.25, 0.1101], ["H", "4c", 0.3555, 0.25, 0.4274], ["H", "4c", 0.4742, 0.25, 0.8227]], "relaxed_in": "PBE", "starting_structure": "a measured one from the Crystallography Open Database", "before_relaxation": {"space_group": "Pnma", "cell": {"a": 5.97, "b": 3.602, "c": 6.834}, "sites": [["Ca", "4c", 0.2396, 0.25, 0.1099], ["H", "4c", 0.362, 0.25, 0.428], ["H", "4c", 0.471, 0.25, 0.828]]}}, "measured": ["Measured at 150 K: a = 5.970 Å, b = 3.602 Å and c = 6.834 Å (Lang et al., Journal of the American Chemical Society, 2010; COD 4103660). The relaxed volume is 3.3% smaller. In the measured cell, the relaxed fractional coordinates put every atom within 0.05 Å of its measured place."], "notes_on_the_results": {"notes": ["Relaxed CaH₂: space group Pnma, 12 atoms in the primitive cell, 11.85 Å³ per atom, 1.97 g/cm³", "Neighbours: Ca has 9 H at 2.24 to 2.61 Å. H1 has 4 Ca (2 at 2.24, 1 at 2.25 and 1 at 2.28 Å). H2 has 5 Ca (1 at 2.39, 2 at 2.50 and 2 at 2.61 Å). The shortest Ca–Ca distance is 3.50 Å.", "Formation energy: −0.566 eV per atom, from fcc Ca (space group Fm-3m) and H₂ molecules.", "Magnetism: no moments survive from a start with parallel spins.", "Band gap (PBE): 3.01 eV, indirect, from a point near k = (0.33, 0, 0) to a point near k = (0.44, 0.37, 0). The least direct gap is 3.71 eV, at a point near k = (0.17, 0, 0.33). Here k is in the reciprocal axes of the conventional cell."]}, "run_times": {"this_calculation": ["VASP, PBE single point, 2 runs (12 atoms): 18 s (45 k-points, spin-polarised, light settings) and 27 s (144 k-points) on 16 vCPUs.", "The learned potential PET-OMat, finite-difference Hessian to precondition DFT's relaxation (12 atoms): 12 s on 4 vCPUs (AMD EPYC).", "VASP, PBE relaxation (12 atoms, 45 k-points, 2 steps): 28 s on 16 vCPUs (AMD EPYC).", "VASP, PBE single point with band energies (12 atoms, 60 k-points, bands at 146 k-points): 2.0 min on 16 vCPUs (AMD EPYC).", "Together these used 52 vCPU-minutes."]}}